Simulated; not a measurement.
{"formula": "Y2Co4AlGe3", "space_group": "P-4m2", "property": "altermagnetism and spin splitting", "method": {"name": "r²SCAN", "program": "dft", "known_error": "Its classing of a given order agreed with a second analysis for all 137 antiferromagnets in our tests, so it is as sure as the calculated order and structure."}, "notes": ["The remaining notes are on the crystal's structure and ground state.", "r²SCAN puts the magnetic metals Cr, Fe and Co too low in energy beside many of their compounds, so one that has been made can seem unstable, most of all where that element is among its competing phases.", "r²SCAN can give a metal moments that are too large, or that the real one lacks, and can choose the wrong order."], "caution": "The crystal's structure or ground state is in some doubt; see the notes after the results.", "structure": {"cell": {"a": 3.969, "c": 10.007}, "sites": [["Y", "2g", 0, 0.5, 0.2516], ["Co", "1a", 0, 0, 0], ["Co", "1b", 0.5, 0.5, 0], ["Co", "2g", 0, 0.5, 0.6342], ["Al", "1c", 0.5, 0.5, 0.5], ["Ge", "1d", 0, 0, 0.5], ["Ge", "2g", 0, 0.5, 0.8687]], "relaxed_in": "r²SCAN", "starting_structure": "a guess, made by putting other elements into a known structure and scaling its cell"}, "values": {"is_altermagnet": false, "largest_spin_moment_within_a_sphere_μB": 1.3}, "ground_state": {"method": "r²SCAN", "program": "dft", "energy_above_hull_meV_per_atom": 106, "magnetic_order": "antiferromagnetic", "kind_of_order_is_decided_in_this_method": false}, "notes_on_the_results": {"notes": ["In the calculated order, spins are opposed in half of the Co1–Co2 pairs at 2.81 Å and in half of the Co3–Co3 pairs at 3.88 Å. An element's sites are numbered as they come in the structure. The real crystal's pattern can be another.", "It isn't an altermagnet, since a translation takes one spin's atoms to the other's, which makes the two spins' bands the same at every k-point. None of the orders that were searched is one.", "The remaining notes are on the crystal's structure and ground state.", "The magnetic order is undecided, since the lowest states are too close to rank with confidence.", "In its magnetic order, a distortion strains the crystal by up to 0.5% and shifts atoms by up to 0.01 Å, which is averaged out in the structure that is given."]}}